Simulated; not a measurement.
{"series": "Knocking Ge, kicked with any ligands of its own, off bare Ge(100), with buckled dimers (p(2×2)), along the normal, after a modification (added HF)", "what_changes": "the coverage, and with it the site", "about": "These values are gathered from the members' own records, and the series may have further members that aren't given here. A pair of members is compared in the methods that have both. The methods disagree on it if two put it in opposite orders, each by more than any stated margin, and it's otherwise too close to tell if one is within that margin. Signs are counted likewise. A percentage is null where the mean size is within the margin. Agreement between methods doesn't show that they're right.", "quantities": [{"quantity": "the least kick that takes it off, in eV", "methods_and_checks": ["Molecular dynamics in r²SCAN in VASP, on few k-points, with each threshold found to within 3%. Where surfaces are compared, each has one site, chosen for its few bonds to the host, and beside a foreign atom if any is. It needn't be the easiest site. A group's atoms all get the same velocity, and the threshold for a recoil of just one of them could be quite different. A sample was searched again in other functionals. Three thresholds in r²SCAN were checked against electron-beam damage. A threshold's largest part is the energy to free an atom, which was checked by 24 elements' cohesive energies, without zero-point or spin–orbit terms. In r²SCAN those are a mean of 0.36 eV (6%) off, and the differences between elements 0.51 eV (25%), of which 94% have the right sign. The three thresholds meet the marks that were set beforehand, but those differences miss theirs, of 20%, so a comparison between elemental solids is rough."], "members": [{"member": "none: Ge from atom 49, with 3 bonds to Ge", "note": "After a weaker kick it comes back while moving fast sideways, and might then bounce off.", "r²SCAN": 6.54}, {"member": "2 in the cell, or 1.6 per nm²: GeF from atom 69, with 3 bonds to Ge", "note": "After a weaker kick it comes back while moving fast sideways, and might then bounce off.", "r²SCAN": 6.41}, {"member": "4 in the cell, or 3.1 per nm²: GeF from atom 49, with 3 bonds to Ge", "note": "After a weaker kick it comes back while moving fast sideways, and might then bounce off.", "r²SCAN": 6.59}, {"member": "6 in the cell, or 4.7 per nm²: GeF from atom 49, with 4 bonds to F and Ge", "note": "GeF₂ leaves. Its own record lists doubts.", "r²SCAN": 3.84}, {"member": "8 in the cell, or 6.3 per nm²: GeF₂ from atom 60, with 2 bonds to Ge", "r²SCAN": 3.83}]}, {"quantity": "the frozen removal energy, in eV", "methods_and_checks": ["In VASP, on few k-points. The energy to take the kicked atoms far away with every atom frozen, theirs and the slab's, as single points on the r²SCAN structure. The slab and the free atoms are each neutral, and each the lowest that a few starting spins led to. The other methods start from r²SCAN's electronic states, and only rVV10 has long-range dispersion. Nothing relaxes, so it's more than a desorption energy. It can't be measured."], "members": [{"member": "none: Ge from atom 49, with 3 bonds to Ge", "r²SCAN": 5.15, "r²SCAN+rVV10": 5.29, "PBEsol": 5.23, "RPBE": 4.39, "HSE06": 5.24}, {"member": "2 in the cell, or 1.6 per nm²: GeF from atom 69, with 3 bonds to Ge", "r²SCAN": 4.95, "r²SCAN+rVV10": 5.09, "PBEsol": 4.85, "RPBE": 3.94, "HSE06": 5.07}, {"member": "4 in the cell, or 3.1 per nm²: GeF from atom 49, with 3 bonds to Ge", "r²SCAN": 5.05, "r²SCAN+rVV10": 5.23, "PBEsol": 5.02, "RPBE": 4.1, "HSE06": 5.12}, {"member": "6 in the cell, or 4.7 per nm²: GeF from atom 49, with 4 bonds to F and Ge", "note": "Its own record lists doubts.", "r²SCAN": 5.28, "r²SCAN+rVV10": 5.55, "PBEsol": 5.15, "RPBE": 3.91, "HSE06": 5.39}, {"member": "8 in the cell, or 6.3 per nm²: GeF₂ from atom 60, with 2 bonds to Ge", "r²SCAN": 2.75, "r²SCAN+rVV10": 2.99, "PBEsol": 2.61, "RPBE": 1.72, "HSE06": 2.67}], "agreement": {"margin": 0.1, "all methods": {"on_each_member's_sign": {"agree": 5, "disagree": 0}, "on_each_pair's_order": {"agree": 5, "disagree": 2, "too_close_to_tell": 3}}, "r²SCAN+rVV10 against r²SCAN": {"on_each_member's_sign": {"agree": 5, "disagree": 0}, "on_each_pair's_order": {"agree": 8, "disagree": 0, "too_close_to_tell": 2}, "mean_difference": 0.194, "mean_absolute_difference_as_percent_of_the_mean_size": 4.2, "mean_absolute_difference_in_changes_between_members_as_percent_of_their_mean_size": 6.8}, "PBEsol against r²SCAN": {"on_each_member's_sign": {"agree": 5, "disagree": 0}, "on_each_pair's_order": {"agree": 7, "disagree": 0, "too_close_to_tell": 3}, "mean_difference": -0.064, "mean_absolute_difference_as_percent_of_the_mean_size": 2.1, "mean_absolute_difference_in_changes_between_members_as_percent_of_their_mean_size": 10.3}, "RPBE against r²SCAN": {"on_each_member's_sign": {"agree": 5, "disagree": 0}, "on_each_pair's_order": {"agree": 5, "disagree": 2, "too_close_to_tell": 3}, "mean_difference": -1.02, "mean_absolute_difference_as_percent_of_the_mean_size": 22.1, "mean_absolute_difference_in_changes_between_members_as_percent_of_their_mean_size": 24.7}, "HSE06 against r²SCAN": {"on_each_member's_sign": {"agree": 5, "disagree": 0}, "on_each_pair's_order": {"agree": 8, "disagree": 0, "too_close_to_tell": 2}, "mean_difference": 0.062, "mean_absolute_difference_as_percent_of_the_mean_size": 2.0, "mean_absolute_difference_in_changes_between_members_as_percent_of_their_mean_size": 8.4}}}]}